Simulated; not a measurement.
{"subject": "Segregation of C as an interstitial to the Σ7 (321)[-111] symmetric tilt boundary of NiAl (CsCl type)", "series": ["Guests as interstitials at the Σ7 (321)[-111] symmetric tilt boundary of NiAl (CsCl type), in which the guest changes", "C as an interstitial at the grain boundaries of NiAl (CsCl type), in which the boundary changes"], "method": "Plane-wave PAW r²SCAN, at a cutoff of 480 eV, with no spin–orbit coupling, zero-point energy or entropy. The periodic cell has 204 sites and one guest for every 0.92 nm² of the boundary, 9.1 Å from its images. Its size is fixed, and its second boundary, whose atoms are held, is 13.2 Å away. The learned potential PET-MAD proposed forms at the boundary from 66 starts. r²SCAN relaxed 6 of those forms, mostly the likeliest to be lowest. The perfect crystal, in a cell of 128 sites, was searched likewise. Throughout, the perfect crystal included, the guest is an added atom. It may prefer another sort of site, which isn't compared here. A guest beside a vacancy wasn't tried, and a large one may lie lower there. Relaxations ran to 0.015 eV/Å, looser than the program's default, on 4 k-points with a Gaussian smearing of 0.25 eV. Each energy is a single point on 24 k-points, at a smearing of 0.15 eV, with a search for lower electronic states, extrapolated to no smearing. In those the program solves a few k-points and interpolates to the rest, which isn't its default, and the search's trials take a coarser mesh. The other cells' meshes are about as dense. The other methods are such single points on r²SCAN's lowest structures, scaled to their own volume of NiAl: PBEsol (390 eV, lengths × 0.9993) and RPBE (390 eV, lengths × 1.0186). Neighbours are an element's atoms up to 1.25 times as far as its nearest. A Bader charge is left out where the program warned that the basins are ill-defined. A segregation energy is a form's energy less that of the guest's lowest form in the perfect crystal, so a negative one means that the boundary binds it. Whether the guest would dissolve or precipitate isn't tested.", "known_errors": "In our tests on 6 cases in conducting compounds, twice the area moved the lowest segregation energy by 0.03 eV on average (3% of the mean size, and at most 0.05 eV), and the change in the work of separation by 0.02 eV on average (2% of the mean size, and at most 0.03 eV). Harder searches on other potentials found a form over 0.05 eV lower, in the bulk or at the boundary, in 1 of 20 random cases, and on the faces in 1 of 20. The wider cells were of NiAl, RuAl and TiN, the searches were in those, ZrN and TaN, and neither had a silicide or an antisite. An added guest in a conducting compound has many forms. ", "lab_check": "Too few measurements could be compared to pass or fail our segregation energies in conducting compounds. Against the only one, a loosely measured free energy in NiAl, r²SCAN bound the guest too strongly, by 438% of the measured size.", "clean_boundary": {"method": "r²SCAN", "crystal": "CsCl type", "sigma": 7, "disorientation_deg": 38.21, "energy_J_m2": 1.101, "excess_volume_A": 0.23, "work_of_separation_J_m2": 3.0, "roomiest_hole_radius_A": 1.91, "roomiest_hole_radius_in_the_bulk_A": 1.6, "repeat_in_coincidence_cells": 1, "found_by": "A search of 787 trials on interatomic potentials, ranked by the learned PET-MAD, varied the grains' slide, the boundary's number of atoms and its repeat, at the crystal's composition. r²SCAN relaxed the lowest candidates, and this is the lowest of those that ended soundly, or the simplest that ties with it."}, "in_the_perfect_crystal": [{"form": "interstitial", "r²SCAN": {"nearest_site_of_the_clean_cell_A": 1.43, "guest_to_neighbours_A": {"Al": [1.85, 1.86], "Ni": [1.95, 1.95, 1.95, 1.95]}, "guest_Voronoi_volume_A3": 7.1, "largest_move_of_the_host_A": 0.42, "guest_Bader_charge_e": -1.99}}, {"form": "interstitial", "r²SCAN": {"nearest_site_of_the_clean_cell_A": 1.43, "guest_to_neighbours_A": {"Ni": [1.8, 1.8], "Al": [2.04, 2.04, 2.04, 2.04]}, "guest_Voronoi_volume_A3": 7.5, "largest_move_of_the_host_A": 0.37, "guest_Bader_charge_e": -2.45, "above_the_lowest_eV": 0.06}}], "at_the_boundary": [{"form": "interstitial, 0.2 Å from the plane", "such_places_per_nm2": 3.26, "r²SCAN": {"nearest_site_of_the_clean_cell_A": 1.54, "guest_to_neighbours_A": {"Ni": [1.96, 2.0, 2.07], "Al": [2.14, 2.24, 2.28, 2.3, 2.34]}, "guest_Voronoi_volume_A3": 8.6, "largest_move_of_the_host_A": 0.53, "guest_Bader_charge_e": -2.14, "segregation_energy_eV": -1.83}}, {"form": "interstitial, 0.3 Å from the plane", "such_places_per_nm2": 3.26, "r²SCAN": {"nearest_site_of_the_clean_cell_A": 1.68, "guest_to_neighbours_A": {"Ni": [1.95, 2.06, 2.13, 2.16], "Al": [2.0, 2.04, 2.14]}, "guest_Voronoi_volume_A3": 8.3, "largest_move_of_the_host_A": 0.67, "guest_Bader_charge_e": -1.99, "segregation_energy_eV": -1.31}}, {"form": "interstitial, 0.9 Å from the plane", "such_places_per_nm2": 3.26, "r²SCAN": {"nearest_site_of_the_clean_cell_A": 1.48, "guest_to_neighbours_A": {"Ni": [1.85, 1.87, 1.87], "Al": [2.06, 2.13, 2.23]}, "guest_Voronoi_volume_A3": 8.0, "largest_move_of_the_host_A": 0.57, "guest_Bader_charge_e": -1.94, "segregation_energy_eV": -1.27}}, {"form": "interstitial, 2.6 Å from the plane", "such_places_per_nm2": 3.26, "r²SCAN": {"nearest_site_of_the_clean_cell_A": 1.51, "guest_to_neighbours_A": {"Ni": [1.88, 1.95, 2.03], "Al": [2.02, 2.07, 2.34]}, "guest_Voronoi_volume_A3": 8.6, "largest_move_of_the_host_A": 0.41, "segregation_energy_eV": -1.07}}, {"form": "interstitial, 0.9 Å from the plane", "such_places_per_nm2": 3.26, "r²SCAN": {"nearest_site_of_the_clean_cell_A": 1.15, "guest_to_neighbours_A": {"Ni": [1.84, 1.86], "Al": [2.03, 2.06, 2.1, 2.37]}, "guest_Voronoi_volume_A3": 9.2, "largest_move_of_the_host_A": 0.93, "guest_Bader_charge_e": -2.18, "segregation_energy_eV": -0.9}}], "lowest_form": {"segregation_energy_eV": {"r²SCAN": -1.83, "PBEsol": -1.76, "RPBE": -1.46}, "agreement": "The methods agree on the sign. In r²SCAN, PBEsol and RPBE the boundary binds the guest. They span 0.37 eV, or 20% of the largest."}, "cohesion": {"method": "The cell is parted at the weakest cut that was found for the clean boundary (others may be as weak) by 13 Å of vacuum, with a dipole correction, and relaxed. The change in the work of separation is the guest's energy on the faces less that in its lowest form at the boundary (Rice and Wang's measure), so a positive one strengthens it and a negative one embrittles it. This is ideal brittle parting, with no plasticity, and it matters only as far as the guest gathers there. r²SCAN relaxed 4 of the potential's forms on the faces.", "lab_check": "Too few measurements could be compared to pass or fail our changes to cohesion in conducting compounds. r²SCAN had the right sign for 0 of 2 guests that mechanical tests find to strengthen NiAl's boundaries, or for 2 of 2 with the guest left where the cut finds it. No other compound was checked.", "with_the_guest_in_its_lowest_form_on_or_just_under_either_face": {"form": "added, 0.2 Å beyond the outermost plane of a face that ends in Al and Ni", "r²SCAN": {"guest_to_neighbours_A": {"Ni": [1.78, 1.8], "Al": [2.03, 2.07, 2.45]}, "largest_move_of_the_host_A": 0.41, "guest_Bader_charge_e": -1.83, "change_in_work_function_eV": 0.0, "segregation_energy_eV": -1.63}, "change_in_work_of_separation_eV_per_guest": {"r²SCAN": 0.2, "PBEsol": 0.28, "RPBE": 0.05}, "at_this_coverage": {"r²SCAN": {"J_m2": 0.03, "percent_of_the_clean_work": 1.2}}, "agreement": "In r²SCAN and PBEsol it raises the work of separation of the boundary. In RPBE the value is within 0.05 eV of zero. They span 0.23 eV, or 82% of the largest."}, "with_the_guest_left_where_that_cut_finds_it": "the same form"}, "structure": {"about": "The lowest form at the boundary, relaxed in r²SCAN, in Å, from the guest outwards. The boundary is normal to z.", "cell": [[8.267, -6.186, 0.0], [6.614, 6.186, 0.0], [0.0, 0.0, 26.488]], "atoms": "C 0.00 0.00 0.00; Ni -0.87 -0.90 1.51; Ni 1.01 -0.47 -1.66; Ni 0.93 1.64 0.86; Al -0.03 1.71 -1.29; Al 1.67 -0.70 1.32; Al -1.56 1.44 0.82; Al -1.61 -0.46 -1.58; Al 0.02 -2.32 -0.28; Al 0.06 1.02 3.08; Ni 2.46 1.77 -1.31; Ni -2.52 1.79 -1.30; Ni -2.43 -2.46 -0.20; Ni 2.49 -2.43 -0.24; Al -3.30 -0.76 1.37; Ni -0.85 -2.62 -2.59; Al 0.13 -2.95 2.39; Ni -1.00 1.33 -3.42; Ni -0.79 3.72 -0.19; Al 3.43 -0.50 -1.57; Al 3.39 1.56 0.86; Al 1.54 1.31 -3.43; Ni -2.42 0.97 3.01; Al 1.65 -2.63 -2.58; Ni 2.52 0.99 3.00; Ni 0.95 -1.16 3.76; Ni -0.67 3.25 2.32; Al 1.65 3.76 -0.24; Al -0.02 -0.86 -4.05; Ni -3.99 -0.44 -1.12; Al -1.56 -1.17 3.85; Ni -4.03 1.54 0.86; Ni -2.32 -2.92 2.36; Al 1.78 3.27 2.41; Ni 4.14 -0.78 1.38; Ni 0.81 3.56 -2.58; Ni 2.65 -2.88 2.27; Ni 0.79 -4.39 -1.26; Ni -0.75 -4.59 0.86; Al -1.68 3.68 -2.51; Ni 2.48 -0.87 -3.98; Ni -2.46 -0.89 -4.10; Al -3.32 -2.52 -2.52; Al -3.42 1.26 -3.39; Al -3.32 3.75 -0.24; Al 1.73 -4.66 0.86; Al -3.18 3.24 2.37; Al 3.41 -1.16 3.78; Al 4.94 1.74 -1.28; Ni 3.99 1.34 -3.41; Ni -0.76 0.60 5.34; Al -4.99 1.72 -1.28; Ni 0.90 2.82 4.63; Ni 4.13 -2.65 -2.60; Al -1.57 2.80 4.57; Al 1.73 0.59 5.33; Ni -4.03 -1.16 3.80; Ni 0.70 0.89 -5.64; Al -0.07 3.10 -4.86; Ni -0.75 -3.40 4.62; Ni 0.74 -3.08 -4.85; Al -4.90 1.02 3.03; Al 1.75 -3.38 4.55; Al 5.02 1.00 3.03; Al -0.10 -4.93 -3.37; Ni -5.76 -0.79 1.45; Al -1.75 0.89 -5.66; Al -1.72 -3.09 -4.86; Ni 5.95 -0.41 -1.03; Ni 0.87 -5.21 3.02; Ni 2.42 3.14 -4.83; Al -3.23 0.60 5.34; Ni -2.55 3.13 -4.81; Al 0.09 5.02 3.80; Al 0.09 -1.60 6.10; Al 3.39 2.79 4.58; Al 4.93 -0.86 -4.04; Al -4.98 -0.87 -4.04; Al 3.20 0.88 -5.65; Ni -0.86 -1.34 -6.39; Al 3.23 -3.09 -4.86; Al 1.60 -1.32 -6.35; Ni -0.81 5.29 -4.10; Ni -4.06 2.82 4.60; Ni -2.40 -1.62 6.12; Al -6.57 -0.49 -1.58; Ni 2.56 -1.61 6.09; Ni 4.22 0.59 5.31; Al 6.64 -0.73 1.36; Ni -5.95 1.29 -3.42; Ni -4.24 0.88 -5.61; Ni 5.89 -1.18 3.77; Al 0.06 2.36 6.89; Al -3.36 -1.32 -6.38; Ni -2.42 2.38 6.86; Ni -0.74 4.57 6.12; Ni -0.90 2.65 -7.16; Ni 4.08 -1.33 -6.38; Ni 2.53 2.38 6.86; Ni 0.95 0.17 7.64; Al 0.08 -5.60 5.33; Al -1.54 0.16 7.60; Al 1.58 2.64 -7.15; Ni -5.71 0.60 5.31; Ni 0.88 -3.81 6.85; Al 1.56 -5.31 -5.67; Al -0.07 0.44 -7.92; Al -4.87 -1.59 6.12; Al -0.08 -3.55 -7.16; Ni 5.68 0.87 -5.61; Al -1.59 -3.83 6.89; Ni 0.78 4.85 -6.40; Al 5.05 -1.61 6.10; Al -1.71 4.86 -6.37; Ni 2.41 0.44 -7.92; Ni 2.40 -3.53 -7.14; Al 3.42 0.15 7.59; Al -3.39 2.65 -7.14; Ni -2.55 0.44 -7.94; Ni -2.56 -3.54 -7.14; Ni -4.01 0.17 7.65; Ni -0.74 -2.09 8.43; Al -4.89 2.36 6.87; Al 1.74 -2.05 8.39; Ni 0.76 -1.77 -8.64; Al -1.74 -1.77 -8.68; Al -3.22 -2.05 8.40; Al 4.89 0.44 -7.91; Al -5.03 0.45 -7.92; Ni -0.82 1.94 9.17; Al 3.23 -1.76 -8.68; Ni 0.91 4.10 8.44; Al -1.57 4.13 8.40; Al 1.70 1.90 9.22; Ni 4.22 -2.09 8.43; Ni 5.91 0.16 7.64; Al -0.08 4.42 -8.69; Ni 0.71 2.19 -9.48; Ni -4.20 -1.77 -8.65; Ni 0.76 -5.75 -7.93; Al -1.75 2.19 -9.45; Al 0.13 -0.22 9.87; Al -3.26 1.91 9.22; Al -6.50 0.16 7.59; Ni -2.54 4.41 -8.65; Ni -2.29 -0.27 9.85; Al 0.04 -4.28 9.21; Ni 2.67 -0.27 9.84; Al 3.21 2.19 -9.45; Ni 4.13 1.94 9.16; Ni -0.86 0.05 -10.23; Ni -0.94 -3.99 -9.48; Al 1.61 0.02 -10.20; Al 1.55 -3.99 -9.45; Ni 2.48 -4.25 9.15; Ni -4.25 2.20 -9.48; Al -3.36 0.02 -10.21; Ni 0.87 -2.52 10.65; Al -4.83 -0.21 9.88; Ni 4.10 0.05 -10.23; Al -0.13 -2.23 -10.86; Al 5.09 -0.22 9.87; Al -1.61 -2.61 10.73; Al 0.05 3.57 10.73; Ni 2.31 -2.26 -10.93; Ni -2.65 -2.26 -10.93; Ni -0.64 5.92 9.84; Ni -2.44 3.67 10.66; Al 3.35 -2.61 10.73; Ni 2.52 3.67 10.66; Ni -1.00 3.92 -10.94; Al 1.53 3.96 -10.87; Ni -5.82 0.05 -10.23; Al -1.68 1.54 11.66; Ni -0.77 -0.73 11.97; Al -0.04 1.76 -11.92; Al 4.83 -2.23 -10.87; Al 1.71 -0.68 11.96; Al 6.56 0.02 -10.21; Ni 2.44 1.80 -11.81; Al 3.28 1.54 11.66; Ni -2.52 1.80 -11.81; Ni 0.71 1.47 12.11; Al -3.25 -0.68 11.96; Ni 0.76 -0.55 -12.38; Al -1.71 -0.50 -12.38; Ni 0.79 -4.38 -11.81; Al 1.63 -4.65 11.66; Ni 4.19 -0.73 11.97; Al 3.25 -0.50 -12.38; Ni -4.25 1.47 12.11; Al 4.93 1.76 -11.92; Ni -0.94 -4.72 12.11; Al -5.00 1.76 -11.92; Ni -4.20 -0.55 -12.38; Al 0.04 -2.73 13.00; Ni -5.73 -0.73 11.97; Ni -0.84 3.49 13.03; Ni 2.47 -2.70 13.03; Ni -2.49 -2.70 13.03; Al 1.69 3.46 13.00; Ni 5.72 -0.55 -12.38; Al 6.67 -0.68 11.96; Al -3.27 3.46 13.00; Al -6.67 -0.50 -12.38"}, "run_times": ["relaxations with the learned potential PET-MAD, which propose the guest's sites, 3 runs (128 to 204 atoms): 245 to 852 s each on 16 vCPUs (AMD EPYC, Intel Xeon).", "r²SCAN relaxation, 3 runs (128 to 129 atoms): 86 to 191 s each on 8 vCPUs (AMD EPYC).", "r²SCAN single point, with a search for lower electronic states, in the DFT code, 9 runs (128 to 205 atoms): 30 to 81 s each on one H200.", "r²SCAN single point, with a search for lower electronic states, in the DFT code (129 atoms): 35 s on one H100.", "PBEsol stresses of the perfect crystal, for its lattice, in the DFT code (2 atoms): 5 s on 16 vCPUs (AMD EPYC).", "PBEsol single point, with a search for lower electronic states, in the DFT code, 6 runs (128 to 205 atoms): 18 to 41 s each on one H200.", "RPBE stresses of the perfect crystal, for its lattice, in the DFT code (2 atoms): 7 s on 16 vCPUs (AMD EPYC).", "RPBE single point, with a search for lower electronic states, in the DFT code (129 atoms): 31 s on one H100.", "RPBE single point, with a search for lower electronic states, in the DFT code, 5 runs (128 to 205 atoms): 18 to 48 s each on one H200.", "r²SCAN relaxation, 5 runs (204 to 205 atoms): 14 to 22 s each on one H200.", "r²SCAN relaxation, 14 runs (204 to 205 atoms): 175 to 431 s each on 16 vCPUs (AMD EPYC, Intel Xeon).", "r²SCAN single point, with a search for lower electronic states, in the DFT code, 2 runs (205 atoms): 1,304 to 1,323 s each on 16 vCPUs (AMD EPYC, Intel Xeon)."]}